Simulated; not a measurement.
{"material": "amorphous B₅₂C₃₈N₁₀ at 2.964 g/cm³", "family": "covalent amorphous films", "design": {"base": "B", "second": "C", "second_percent": 38, "third": "N", "third_percent": 10, "fourth": null, "fourth_percent": 0, "packing": 98}, "nominal_atomic_percent": {"B": 52.0, "C": 38.0, "N": 10.0}, "method": "One cell of this glass, which learned potentials quenched from the melt and DFT then relaxed. One cell's values scatter about the glass's. Springs hindered gas molecules from forming while it was hot, and where there is Si they also hinder any O from bonding to C or H. The density is an input. So fast a quench leaves far more dangling bonds than a real film has, and the composition may really crystallise or unmix. VASP then calculated the cells in r²SCAN+rVV10 at one k-point, without spin. A cell counts as relaxed if no force is over 0.15 eV/Å. A learned potential proposes how the ions follow a strain or a field, and directions in which it slides are pinned. That can leave one cell's modulus a fifth too high. The moduli are Voigt's averages, an upper bound. Neighbours are counted within 0.4 Å of the sum of their covalent radii but not across four-membered rings, and their means are over the atoms other than hydrogen. The mean bond length averages each kind of bond's median, and leaves out bonds to hydrogen. The formation energy is from the elements' crystals and molecules, whose runs had their own cutoff and k-meshes, with no correction. The electrons' responses are plain r²SCAN's. The spectrum is of independent electrons on a finer mesh, with the empty bands raised by HSE06's shift. The index is at 633 nm, from ε∞ in a finite field, with that spectrum's dispersion. A defect's absorption can pull a cell's index below √ε∞.", "check_against_measurements": {"summary": "Against measurements on deposited films, at their measured densities, this method's mean error, and its root-mean-square error in a change, were: Young's modulus 15% high and 31% (9 cases, and 4 with no value); index 31% high and 76% (10 cases, and 7 with no value); dielectric constant κ 4% low and 23% (13 cases, and 1 with no value). Over amorphous materials of all sorts, they were 1% high and 2% for 50 bond lengths, and 1% high and 13% for 53 coordination numbers. The index did no better than predicting no change. No formation energy or thermal conductivity was compared.", "properties": {"Young's modulus": {"bar": "missed, with an error in a change of 31%, against a bar of 22% and 143% for predicting no change", "least_change_taken_as_resolved": "37%"}, "dielectric constant κ": {"bar": "missed, with an error in a change of 23%, against a bar of 15% and 40% for predicting no change", "least_change_taken_as_resolved": "27%"}, "mean bond length": {"bar": "missed, with an error in a change of 2.7% among films, against a bar of 2% and 22% for predicting no change", "least_change_taken_as_resolved": "4%"}, "mean coordination number": {"bar": "missed, with an error in a change of 13% (15% among films), against a bar of 10% and 69% for predicting no change", "least_change_taken_as_resolved": "17%"}}, "failed": {"refractive index": "an error in a change of 76%, against a bar of 3.5% and 18% for predicting no change"}}, "atoms_in_the_cell": {"B": 52, "C": 38, "N": 10}, "density_g_per_cm3": 2.964, "youngs_modulus_gpa": 504.613, "mean_coordination": 4.3, "mean_bond_length_angstrom": 1.603, "formation_energy_ev_per_atom": 0.111, "pressure_gpa": 21.582, "bulk_modulus_gpa": 327.986, "shear_modulus_gpa": 202.887, "hse06_gap_between_levels_at_gamma_ev": 1.293, "failures": ["It gave no response to a field. Its ε∞ was very uneven or far too large, as a level in the gap can make it, and is left out."], "structure_from_the_learned_potential": {"cubic_cell_side_angstrom": 8.658, "positions_angstrom": {"B": [[2.178, 0.714, 1.064], [5.834, 1.221, 4.537], [1.19, 7.357, 5.257], [8.101, 7.714, 4.87], [5.105, 8.177, 8.436], [1.869, 3.864, 4.806], [7.013, 8.041, 3.024], [7.949, 2.714, 0.194], [3.954, 7.686, 1.042], [3.56, 3.59, 7.93], [2.082, 5.411, 0.159], [5.54, 5.854, 2.441], [3.682, 7.148, 6.457], [8.576, 5.283, 6.042], [6.943, 5.758, 7.909], [1.026, 6.673, 7.831], [2.057, 5.359, 6.749], [1.282, 1.968, 2.953], [0.313, 3.509, 6.848], [3.606, 1.336, 7.586], [5.673, 2.97, 7.857], [3.867, 4.378, 3.742], [7.29, 3.064, 2.285], [3.469, 7.381, 3.77], [5.688, 6.905, 5.104], [4.464, 8.46, 2.668], [4.899, 6.367, 8.611], [4.345, 2.993, 5.555], [4.398, 0.217, 5.616], [6.313, 0.737, 0.582], [4.579, 0.641, 1.045], [7.153, 7.359, 7.091], [1.14, 1.756, 8.26], [6.26, 4.403, 0.278], [2.02, 1.452, 5.465], [5.338, 5.215, 6.377], [2.423, 3.757, 1.423], [8.433, 8.396, 0.514], [6.981, 7.621, 1.007], [2.664, 8.316, 7.542], [7.353, 4.873, 4.802], [1.056, 8.11, 2.865], [4.954, 3.478, 0.953], [0.252, 4.393, 2.873], [5.667, 3.386, 3.507], [8.289, 1.337, 3.544], [8.211, 6.175, 1.809], [1.163, 6.081, 3.891], [0.95, 8.372, 6.61], [3.202, 0.598, 3.492], [6.993, 1.598, 6.709], [3.767, 5.582, 1.832]], "C": [[2.546, 7.973, 0.41], [6.757, 7.865, 5.675], [8.553, 7.848, 7.645], [5.733, 1.28, 1.972], [1.182, 2.308, 4.447], [0.661, 3.224, 8.286], [1.792, 1.033, 6.997], [6.798, 1.833, 8.21], [4.272, 5.929, 7.253], [7.926, 2.646, 5.996], [6.363, 4.379, 7.184], [8.654, 1.922, 2.066], [1.616, 4.753, 3.459], [3.415, 1.541, 0.474], [5.072, 5.158, 1.046], [5.274, 4.893, 3.65], [8.302, 6.141, 7.368], [7.486, 4.049, 6.283], [0.665, 7.19, 1.62], [7.808, 3.749, 3.732], [8.601, 6.27, 4.749], [3.144, 5.011, 7.687], [1.665, 6.835, 0.631], [5.683, 2.69, 2.131], [5.893, 5.441, 4.899], [8.581, 4.749, 1.372], [0.447, 1.08, 0.834], [4.17, 6.907, 2.465], [4.211, 8.611, 7.166], [6.249, 0.575, 5.782], [5.881, 0.425, 3.186], [1.142, 4.245, 0.609], [6.284, 7.097, 8.367], [2.041, 6.966, 6.519], [6.869, 6.71, 2.325], [8.302, 2.54, 4.561], [2.826, 4.573, 2.629], [3.468, 2.991, 0.647]], "N": [[4.279, 2.642, 7.031], [1.184, 4.447, 6.043], [5.422, 2.599, 4.679], [7.453, 3.907, 1.032], [4.287, 7.437, 5.041], [2.053, 0.784, 2.595], [1.929, 7.356, 3.911], [3.251, 0.962, 4.875], [8.356, 8.519, 3.584], [3.357, 3.836, 4.958]]}}, "structure_relaxed_by_dft": {"cubic_cell_side_angstrom": 8.658, "positions_angstrom": {"B": [[2.158, 0.703, 1.063], [5.898, 1.25, 4.482], [1.195, 7.361, 5.26], [8.105, 7.71, 4.867], [5.075, 8.162, 8.436], [1.871, 3.845, 4.786], [7.024, 8.069, 2.983], [7.946, 2.718, 0.108], [3.941, 7.666, 1.057], [3.523, 3.586, 7.898], [2.063, 5.409, 0.189], [5.54, 5.898, 2.436], [3.672, 7.164, 6.453], [8.604, 5.311, 6.063], [6.957, 5.803, 7.927], [1.059, 6.762, 7.813], [2.127, 5.343, 6.668], [1.282, 1.942, 2.99], [0.323, 3.51, 6.823], [3.586, 1.323, 7.576], [5.645, 2.981, 7.837], [3.893, 4.378, 3.718], [7.393, 3.005, 2.284], [3.47, 7.381, 3.778], [5.692, 6.898, 5.097], [4.466, 8.424, 2.666], [4.921, 6.364, 8.612], [4.368, 2.97, 5.491], [4.473, 0.226, 5.658], [6.248, 0.761, 0.51], [4.56, 0.648, 1.05], [7.153, 7.456, 7.079], [1.076, 1.762, 8.253], [6.201, 4.308, 0.301], [2.039, 1.454, 5.487], [5.322, 5.202, 6.407], [2.402, 3.72, 1.411], [8.451, 8.407, 0.53], [7.031, 7.628, 0.99], [2.66, 8.328, 7.556], [7.328, 4.838, 4.881], [1.052, 8.108, 2.863], [4.883, 3.495, 0.971], [0.212, 4.342, 2.897], [5.913, 3.453, 3.509], [8.3, 1.322, 3.603], [8.185, 6.149, 1.81], [1.173, 6.054, 3.893], [0.889, 8.433, 6.538], [3.191, 0.582, 3.529], [6.958, 1.6, 6.673], [3.799, 5.51, 1.897]], "C": [[2.541, 7.967, 0.429], [6.755, 7.864, 5.645], [8.552, 7.878, 7.634], [5.698, 1.329, 1.982], [1.198, 2.315, 4.477], [0.656, 3.234, 8.258], [1.772, 1.024, 7.002], [6.768, 1.849, 8.171], [4.257, 5.946, 7.257], [7.945, 2.632, 6.019], [6.374, 4.419, 7.248], [8.655, 1.95, 2.123], [1.589, 4.721, 3.458], [3.402, 1.526, 0.459], [5.087, 5.179, 1.048], [5.313, 4.902, 3.631], [8.314, 6.202, 7.385], [7.509, 4.08, 6.324], [0.639, 7.168, 1.623], [7.751, 3.727, 3.777], [8.625, 6.271, 4.764], [3.126, 5.018, 7.712], [1.674, 6.806, 0.658], [5.626, 2.709, 2.105], [5.9, 5.423, 4.934], [8.555, 4.711, 1.398], [0.458, 1.086, 0.835], [4.155, 6.882, 2.473], [4.188, 8.587, 7.182], [6.19, 0.59, 5.752], [5.874, 0.435, 3.152], [1.124, 4.227, 0.631], [6.298, 7.136, 8.348], [2.049, 6.949, 6.502], [6.865, 6.736, 2.316], [8.297, 2.518, 4.592], [2.806, 4.5, 2.62], [3.443, 2.989, 0.614]], "N": [[4.285, 2.646, 7.002], [1.202, 4.454, 6.031], [5.471, 2.608, 4.625], [7.431, 3.839, 1.024], [4.299, 7.421, 5.042], [2.045, 0.757, 2.616], [1.931, 7.341, 3.918], [3.297, 0.998, 4.898], [8.366, 8.52, 3.579], [3.381, 3.869, 4.948]]}}, "run_times": ["melt and quenches on learned NEPs in LAMMPS, and an anneal on PET-MAD-S 1.6, 6 runs (100 atoms): 5,242 to 8,051 s each on 4 vCPUs (AMD EPYC).", "r²SCAN+rVV10 relaxation in VASP, 6 runs (100 atoms): 359 to 1,328 s each on 16 vCPUs (AMD EPYC, Intel Xeon).", "r²SCAN response to a field in VASP, 4 runs (100 atoms): 748 to 1,173 s each on 16 vCPUs (AMD EPYC).", "r²SCAN+rVV10 force constants in VASP, 4 runs (100 atoms): 260 to 671 s each on 16 vCPUs (AMD EPYC, Intel Xeon).", "r²SCAN+rVV10 elastic constants in VASP, 5 runs (100 atoms): 469 to 973 s each on 16 vCPUs (AMD EPYC, Intel Xeon).", "HSE06 levels in VASP, 4 runs (100 atoms): 47 to 132 s each on 16 vCPUs (AMD EPYC, Intel Xeon).", "r²SCAN optical spectrum in VASP, 4 runs (100 atoms): 125 to 212 s each on 16 vCPUs (AMD EPYC, Intel Xeon).", "r²SCAN+rVV10 elastic constants in VASP, with no result: 362 s on 16 vCPUs (Intel Xeon)."]}